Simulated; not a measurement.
{"series": "Capture at the levels of Li_Ga–O_N in wurtzite GaN", "what_changes": "the charge", "about": "These values are gathered from the members' own records, and the series may have further members that aren't given here. A pair of members is compared in the methods that have both. The methods disagree on it if two put it in opposite orders, each by more than any stated margin, and it's otherwise too close to tell if one is within that margin. Signs are counted likewise. A percentage is null where the mean size is within the margin. Agreement between methods doesn't show that they're right.", "quantities": [{"quantity": "the level above the valence band, in eV", "methods_and_checks": ["DFT, in supercells of 120 to 224 sites, with the screened hybrid HSE06, r²SCAN with 1/ε∞ of exact exchange (DD-r²SCAN), the middle-range hybrid HISS and plain r²SCAN. Each has its own band edges and its own curves, along the line between the two charges' minima. A small v is a vacancy. HSE06's levels passed their lab check, missing 55 measured ones, mostly in Si, Ge and GaN, by 0.13 eV on average (10% of the gap), while HISS's and r²SCAN's failed it. HSE06's differences within a host missed by 0.14 eV, nearly their own mean size, its only three in oxides were about 0.4 eV too shallow, and no gate oxide or silicon nitride was checked."], "members": [{"member": "(+1/0)", "note": "Its own record has further notes. It's outside the gap in r²SCAN.", "HSE06": 0.17, "DD-r²SCAN": 0.45, "HISS": 0.56, "r²SCAN": -0.1}, {"member": "(0/-1)", "HSE06": 0.72, "DD-r²SCAN": 1.01, "HISS": 1.14, "r²SCAN": 0.29}], "agreement": {"margin": 0.03, "all methods": {"on_each_pair's_order": {"disagree": 0}}, "DD-r²SCAN against HSE06": {"on_each_member's_sign": {"agree": 2, "disagree": 0}, "on_each_pair's_order": {"disagree": 0}, "mean_difference": 0.285, "mean_absolute_difference_as_percent_of_the_mean_size": 64.0, "mean_absolute_difference_in_changes_between_members_as_percent_of_their_mean_size": 1.8}, "HISS against HSE06": {"on_each_member's_sign": {"agree": 2, "disagree": 0}, "on_each_pair's_order": {"disagree": 0}, "mean_difference": 0.405, "mean_absolute_difference_as_percent_of_the_mean_size": 91.0, "mean_absolute_difference_in_changes_between_members_as_percent_of_their_mean_size": 5.5}, "r²SCAN against HSE06": {"on_each_pair's_order": {"disagree": 0}, "mean_difference": -0.35, "mean_absolute_difference_as_percent_of_the_mean_size": 78.7, "mean_absolute_difference_in_changes_between_members_as_percent_of_their_mean_size": 29.1}}}, {"quantity": "the mean of the two charges' relaxation energies, in eV", "methods_and_checks": ["DFT, in supercells of 120 to 224 sites, with the screened hybrid HSE06, r²SCAN with 1/ε∞ of exact exchange (DD-r²SCAN), the middle-range hybrid HISS and plain r²SCAN. Each has its own band edges and its own curves, along the line between the two charges' minima. A small v is a vacancy. These missed their lab check: 20 in HSE06, mostly in GaN, were too large by 0.17 eV on average (53% of their mean), as an offset and not a factor, though changes within a host were good to 28%."], "members": [{"member": "(+1/0)", "note": "Its own record has further notes. HSE06's, DD-r²SCAN's and r²SCAN's rest on an extended curve.", "HSE06": 0.61, "DD-r²SCAN": 0.66, "HISS": 0.87, "r²SCAN": 0.24}, {"member": "(0/-1)", "note": "HSE06's, DD-r²SCAN's and r²SCAN's rest on an extended curve.", "HSE06": 0.72, "DD-r²SCAN": 0.78, "HISS": 0.9, "r²SCAN": 0.4}], "agreement": {"margin": 0.03, "all methods": {"on_each_member's_sign": {"agree": 2, "disagree": 0}, "on_each_pair's_order": {"agree": 0, "disagree": 0}}, "DD-r²SCAN against HSE06": {"on_each_member's_sign": {"agree": 2, "disagree": 0}, "on_each_pair's_order": {"disagree": 0}, "mean_difference": 0.055, "mean_absolute_difference_as_percent_of_the_mean_size": 8.3, "mean_absolute_difference_in_changes_between_members_as_percent_of_their_mean_size": 9.1}, "HISS against HSE06": {"on_each_member's_sign": {"agree": 2, "disagree": 0}, "on_each_pair's_order": {"agree": 0, "disagree": 0}, "mean_difference": 0.22, "mean_absolute_difference_as_percent_of_the_mean_size": 33.1, "mean_absolute_difference_in_changes_between_members_as_percent_of_their_mean_size": 72.7}, "r²SCAN against HSE06": {"on_each_member's_sign": {"agree": 2, "disagree": 0}, "on_each_pair's_order": {"disagree": 0}, "mean_difference": -0.345, "mean_absolute_difference_as_percent_of_the_mean_size": 51.9, "mean_absolute_difference_in_changes_between_members_as_percent_of_their_mean_size": 45.5}}}, {"quantity": "the classical barrier to capturing an electron, in eV, where the level is in the gap and the curves give one under 2.5", "methods_and_checks": ["DFT, in supercells of 120 to 224 sites, with the screened hybrid HSE06, r²SCAN with 1/ε∞ of exact exchange (DD-r²SCAN), the middle-range hybrid HISS and plain r²SCAN. Each has its own band edges and its own curves, along the line between the two charges' minima. A small v is a vacancy. These missed their lab check: half of 16 in HSE06 were 0.12 to 2.3 eV where the measured activation energy is under 0.09, so a high one doesn't show that the real capture is slow."], "members": [{"member": "(+1/0)", "note": "Its own record has further notes. HSE06's is 2.1 to over 2.5, by where the extension begins. DD-r²SCAN's and HISS's rest on an extended curve. In HSE06 the range of the electron's barrier includes an extension from a point at which two orbitals seem to mix, which tends to be too high."}, {"member": "(0/-1)"}]}, {"quantity": "the classical barrier to capturing a hole, in eV, where the level is in the gap and the curves give one under 2.5", "methods_and_checks": ["DFT, in supercells of 120 to 224 sites, with the screened hybrid HSE06, r²SCAN with 1/ε∞ of exact exchange (DD-r²SCAN), the middle-range hybrid HISS and plain r²SCAN. Each has its own band edges and its own curves, along the line between the two charges' minima. A small v is a vacancy. These missed their lab check: half of 16 in HSE06 were 0.12 to 2.3 eV where the measured activation energy is under 0.09, so a high one doesn't show that the real capture is slow."], "members": [{"member": "(+1/0)", "note": "Its own record has further notes. HSE06's and DD-r²SCAN's rest on an extended curve.", "HSE06": 0.08, "DD-r²SCAN": 0.01, "HISS": 0.02}, {"member": "(0/-1)", "note": "HSE06's, DD-r²SCAN's, HISS's and r²SCAN's rest on an extended curve.", "HSE06": 0.01, "DD-r²SCAN": 0.05, "HISS": 0.04, "r²SCAN": 0.0}], "agreement": {"margin": 0.03, "all methods": {"on_each_member's_sign": {"agree": 0, "disagree": 0, "too_close_to_tell": 2}, "on_each_pair's_order": {"agree": 0}}, "DD-r²SCAN against HSE06": {"on_each_member's_sign": {"agree": 0, "disagree": 0, "too_close_to_tell": 2}, "on_each_pair's_order": {"agree": 0}, "mean_difference": -0.015, "mean_absolute_difference_as_percent_of_the_mean_size": 122.2, "mean_absolute_difference_in_changes_between_members_as_percent_of_their_mean_size": 157.1}, "HISS against HSE06": {"on_each_member's_sign": {"agree": 0, "disagree": 0, "too_close_to_tell": 2}, "on_each_pair's_order": {"agree": 0, "disagree": 0}, "mean_difference": -0.015, "mean_absolute_difference_as_percent_of_the_mean_size": 100.0, "mean_absolute_difference_in_changes_between_members_as_percent_of_their_mean_size": 128.6}}}]}